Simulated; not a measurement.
{"series": "Ions by the loss of Cl from MoH₄₋ₙClₙ, in the gas", "what_changes": "the number of H ligands that Cl replaces, n", "about": "These values are gathered from the members' own records, and the series may have further members that aren't given here. A pair of members is compared in the methods that have both. The methods disagree on it if two put it in opposite orders, each by more than any stated margin, and it's otherwise too close to tell if one is within that margin. Signs are counted likewise. A percentage is null where the mean size is within the margin. Agreement between methods doesn't show that they're right.", "quantities": [{"quantity": "the threshold at 0 K of dissociative attachment, with the electron on what is lost, in eV", "methods_and_checks": ["A threshold is the least energy that an electron has to bring for the parts at rest, with no barrier or resonance calculated, and a negative one means that the step gives out energy. Single points in PySCF, in a triple-zeta basis with diffuse functions (quadruple zeta for CCSD(T)), on ωB97X-D3(BJ) structures, with a shared spin–orbit shift and, unless the value is vertical, zero-point energy. A member may never have been made. Each ion has the lowest form that any start reached. Other isomers weren't searched for, and may lie lower. Thresholds of attachment aren't checked against measurements."], "members": [{"member": "e⁻ + MoH2Cl2 → MoH2Cl + Cl⁻", "ωB97M-V": 0.36, "PBE0-D3(BJ)": 0.44, "r²SCAN-D4": 0.53, "B2GP-PLYP-D3(BJ)": 0.52, "CCSD(T)": 0.45}, {"member": "e⁻ + MoHCl3 → MoHCl2 + Cl⁻", "ωB97M-V": 0.23, "PBE0-D3(BJ)": 0.36, "r²SCAN-D4": 0.49, "B2GP-PLYP-D3(BJ)": 0.45, "CCSD(T)": 0.35}, {"member": "e⁻ + MoCl4 → MoCl3 + Cl⁻", "ωB97M-V": -0.28, "PBE0-D3(BJ)": -0.1, "r²SCAN-D4": 0.08, "B2GP-PLYP-D3(BJ)": -0.02, "CCSD(T)": -0.19}], "agreement": {"margin": 0.05, "all methods": {"on_each_member's_sign": {"agree": 2, "disagree": 1}, "on_each_pair's_order": {"agree": 2, "disagree": 0, "too_close_to_tell": 1}}, "PBE0-D3(BJ) against ωB97M-V": {"on_each_member's_sign": {"agree": 3, "disagree": 0}, "on_each_pair's_order": {"agree": 3, "disagree": 0}, "mean_difference": 0.13, "mean_absolute_difference_as_percent_of_the_mean_size": 44.8, "mean_absolute_difference_in_changes_between_members_as_percent_of_their_mean_size": 15.6}, "r²SCAN-D4 against ωB97M-V": {"on_each_member's_sign": {"agree": 2, "disagree": 1}, "on_each_pair's_order": {"agree": 2, "disagree": 0, "too_close_to_tell": 1}, "mean_difference": 0.263, "mean_absolute_difference_as_percent_of_the_mean_size": 90.8, "mean_absolute_difference_in_changes_between_members_as_percent_of_their_mean_size": 29.7}, "B2GP-PLYP-D3(BJ) against ωB97M-V": {"on_each_member's_sign": {"agree": 2, "disagree": 0, "too_close_to_tell": 1}, "on_each_pair's_order": {"agree": 3, "disagree": 0}, "mean_difference": 0.213, "mean_absolute_difference_as_percent_of_the_mean_size": 73.6, "mean_absolute_difference_in_changes_between_members_as_percent_of_their_mean_size": 15.6}, "CCSD(T) against ωB97M-V": {"on_each_member's_sign": {"agree": 3, "disagree": 0}, "on_each_pair's_order": {"agree": 3, "disagree": 0}, "mean_difference": 0.1, "mean_absolute_difference_as_percent_of_the_mean_size": 34.5, "mean_absolute_difference_in_changes_between_members_as_percent_of_their_mean_size": 4.7}}}, {"quantity": "the threshold at 0 K of dissociative ionisation, in eV", "methods_and_checks": ["A threshold is the least energy that an electron has to bring for the parts at rest, with no barrier or resonance calculated, and a negative one means that the step gives out energy. Single points in PySCF, in a triple-zeta basis with diffuse functions (quadruple zeta for CCSD(T)), on ωB97X-D3(BJ) structures, with a shared spin–orbit shift and, unless the value is vertical, zero-point energy. A member may never have been made. Each ion has the lowest form that any start reached. Other isomers weren't searched for, and may lie lower. The check that follows covers only the members that are marked as within it. On 16 measured thresholds of dissociative ionisation (of halomethanes, three hydrides and three carbonyls), ωB97M-V is off by a mean of 0.25 eV (2.1%), which passes the limit of 3% that was set beforehand, as do its trends."], "members": [{"member": "e⁻ + MoH2Cl2 → MoH2Cl⁺ (rearranged) + Cl + 2 e⁻", "note": "MoH2Cl⁺ has 1 new H–H contact at a bonding distance (0.78 Å). So this value isn't comparable with an intact ion's.", "ωB97M-V": 11.98, "PBE0-D3(BJ)": 12.01, "r²SCAN-D4": 12.31, "B2GP-PLYP-D3(BJ)": 12.02, "CCSD(T)": 12.02}, {"member": "e⁻ + MoHCl3 → MoHCl2⁺ + Cl + 2 e⁻", "ωB97M-V": 12.66, "PBE0-D3(BJ)": 12.66, "r²SCAN-D4": 12.71, "B2GP-PLYP-D3(BJ)": 12.63, "CCSD(T)": 12.6}, {"member": "e⁻ + MoCl4 → MoCl3⁺ + Cl + 2 e⁻", "ωB97M-V": 12.41, "PBE0-D3(BJ)": 12.4, "r²SCAN-D4": 12.43, "B2GP-PLYP-D3(BJ)": 12.34, "CCSD(T)": 12.32}], "agreement": {"margin": 0.05, "all methods": {"on_each_member's_sign": {"agree": 3, "disagree": 0}, "on_each_pair's_order": {"agree": 3, "disagree": 0}}, "PBE0-D3(BJ) against ωB97M-V": {"on_each_member's_sign": {"agree": 3, "disagree": 0}, "on_each_pair's_order": {"agree": 3, "disagree": 0}, "mean_difference": 0.00667, "mean_absolute_difference_as_percent_of_the_mean_size": 0.1, "mean_absolute_difference_in_changes_between_members_as_percent_of_their_mean_size": 5.9}, "r²SCAN-D4 against ωB97M-V": {"on_each_member's_sign": {"agree": 3, "disagree": 0}, "on_each_pair's_order": {"agree": 3, "disagree": 0}, "mean_difference": 0.133, "mean_absolute_difference_as_percent_of_the_mean_size": 1.1, "mean_absolute_difference_in_changes_between_members_as_percent_of_their_mean_size": 45.6}, "B2GP-PLYP-D3(BJ) against ωB97M-V": {"on_each_member's_sign": {"agree": 3, "disagree": 0}, "on_each_pair's_order": {"agree": 3, "disagree": 0}, "mean_difference": -0.02, "mean_absolute_difference_as_percent_of_the_mean_size": 0.4, "mean_absolute_difference_in_changes_between_members_as_percent_of_their_mean_size": 16.2}, "CCSD(T) against ωB97M-V": {"on_each_member's_sign": {"agree": 3, "disagree": 0}, "on_each_pair's_order": {"agree": 3, "disagree": 0}, "mean_difference": -0.0367, "mean_absolute_difference_as_percent_of_the_mean_size": 0.5, "mean_absolute_difference_in_changes_between_members_as_percent_of_their_mean_size": 19.1}}}, {"quantity": "the threshold at 0 K of dissociative attachment, with the electron on what remains, in eV", "methods_and_checks": ["A threshold is the least energy that an electron has to bring for the parts at rest, with no barrier or resonance calculated, and a negative one means that the step gives out energy. Single points in PySCF, in a triple-zeta basis with diffuse functions (quadruple zeta for CCSD(T)), on ωB97X-D3(BJ) structures, with a shared spin–orbit shift and, unless the value is vertical, zero-point energy. A member may never have been made. Each ion has the lowest form that any start reached. Other isomers weren't searched for, and may lie lower. Thresholds of attachment aren't checked against measurements."], "members": [{"member": "e⁻ + MoH2Cl2 → MoH2Cl⁻ + Cl", "ωB97M-V": 1.99, "PBE0-D3(BJ)": 2.03, "r²SCAN-D4": 2.22, "B2GP-PLYP-D3(BJ)": 2.13, "CCSD(T)": 1.93}, {"member": "e⁻ + MoHCl3 → MoHCl2⁻ + Cl", "ωB97M-V": 1.36, "PBE0-D3(BJ)": 1.48, "r²SCAN-D4": 1.73, "B2GP-PLYP-D3(BJ)": 1.57, "CCSD(T)": 1.39}, {"member": "e⁻ + MoCl4 → MoCl3⁻ + Cl", "ωB97M-V": 0.78, "PBE0-D3(BJ)": 1.03, "r²SCAN-D4": 1.35, "B2GP-PLYP-D3(BJ)": 1.09, "CCSD(T)": 0.85}], "agreement": {"margin": 0.05, "all methods": {"on_each_member's_sign": {"agree": 3, "disagree": 0}, "on_each_pair's_order": {"agree": 3, "disagree": 0}}, "PBE0-D3(BJ) against ωB97M-V": {"on_each_member's_sign": {"agree": 3, "disagree": 0}, "on_each_pair's_order": {"agree": 3, "disagree": 0}, "mean_difference": 0.137, "mean_absolute_difference_as_percent_of_the_mean_size": 9.9, "mean_absolute_difference_in_changes_between_members_as_percent_of_their_mean_size": 17.4}, "r²SCAN-D4 against ωB97M-V": {"on_each_member's_sign": {"agree": 3, "disagree": 0}, "on_each_pair's_order": {"agree": 3, "disagree": 0}, "mean_difference": 0.39, "mean_absolute_difference_as_percent_of_the_mean_size": 28.3, "mean_absolute_difference_in_changes_between_members_as_percent_of_their_mean_size": 28.1}, "B2GP-PLYP-D3(BJ) against ωB97M-V": {"on_each_member's_sign": {"agree": 3, "disagree": 0}, "on_each_pair's_order": {"agree": 3, "disagree": 0}, "mean_difference": 0.22, "mean_absolute_difference_as_percent_of_the_mean_size": 16.0, "mean_absolute_difference_in_changes_between_members_as_percent_of_their_mean_size": 14.0}, "CCSD(T) against ωB97M-V": {"on_each_member's_sign": {"agree": 3, "disagree": 0}, "on_each_pair's_order": {"agree": 3, "disagree": 0}, "mean_difference": 0.0133, "mean_absolute_difference_as_percent_of_the_mean_size": 3.9, "mean_absolute_difference_in_changes_between_members_as_percent_of_their_mean_size": 10.7}}}]}